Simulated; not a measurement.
{"formula": "Cs2K3H5", "space_group": "C2/m", "property": "effective masses", "method": {"name": "r²SCAN+rVV10 without spin–orbit coupling or phonons, as the bare bands' conductivity masses, averaged over each edge's carriers at 300 K", "program": "The DFT code and BoltzTraP2 26.3.1", "known_error": "In our tests against HSE06 with spin–orbit coupling, r²SCAN's mean masses were 8% off for the electrons of 12 semiconductors and 13% off for the holes of nine, which were mostly too light."}, "notes": ["A carrier's mass is the harmonic mean over directions.", "The distance to the next band is the least at one k-point, among the states within 0.1 eV of the edge.", "Coordinates of k are in the reciprocal axes of the conventional cell.", "The remaining notes are on the crystal's structure and ground state.", "The gap in r²SCAN+rVV10 is typically 20 to 30% too narrow, by our tests."], "values": {"electron_mass_mₑ": 0.57, "electron_masses_by_direction_mₑ": {"at 12° from [10−1]": 0.5, "at 11° from [101]": 0.59, "along b": 0.64}, "electron_density_of_states_mass_mₑ": 0.86, "effective_density_of_conduction_states_at_300_K_per_cm3": 2e+19, "conduction_bottom_at": "zone-boundary point k = (0, 0, 0.5)", "distance_to_the_next_conduction_band_eV": 0.65, "hole_mass_mₑ": 1.8, "hole_masses_by_direction_mₑ": {"at 10° from the normal to the ab plane": 1.0, "at 10° from a": 2.2, "along b": 4.2}, "hole_density_of_states_mass_mₑ": 2.2, "effective_density_of_valence_states_at_300_K_per_cm3": 8.2e+19, "valence_top_at": "zone-boundary point k = (1, 0, −0.5)", "distance_to_the_next_valence_band_eV": 0.17}, "structure": {"cell": {"a": 14.603, "b": 4.168, "c": 10.48, "beta": 125.54}, "sites": [["Cs", "4i", 0.1752, 0, 0.769], ["K", "2a", 0, 0, 0], ["K", "4i", 0.3872, 0, 0.6228], ["H", "2d", 0, 0.5, 0.5], ["H", "4i", 0.1947, 0, 0.3139], ["H", "4i", 0.4131, 0, 0.0881]], "relaxed_in": "r²SCAN+rVV10", "starting_structure": "a calculated one from the Alexandria database"}, "ground_state": {"method": "r²SCAN+rVV10", "program": "dft", "energy_above_hull_meV_per_atom": 19, "magnetic_order": "none"}, "notes_on_the_results": {"notes": ["The conduction band comes within 0.02 eV of its bottom at the zone-boundary point k = (1, 0, −0.5) too."]}, "run_times": {"this_property": ["r²SCAN+rVV10 single point with band energies, 5 runs (10 atoms, 40 k-points): from 3 s (bands at 58 k-points) to 11 s (bands at 320 k-points) on 16 vCPUs, summing to 39 s.", "r²SCAN+rVV10 single point with band energies (10 atoms, 40 k-points, bands at 5 k-points): 7 s on 4 vCPUs (Intel Xeon).", "BoltzTraP2, band interpolation and Boltzmann transport (10 atoms, 5 bands, 556 irreducible k-points): 23 s on 4 vCPUs (AMD EPYC).", "Together these used 12 vCPU-minutes."]}}